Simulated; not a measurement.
{"formula": "NiRh4Ga3", "space_group": "R-3m", "property": "relaxed structure and formation energy", "method": {"name": "r²SCAN", "program": "dft", "known_error": "On magnetic metals in our tests, it missed measured formation enthalpies by 0.08 eV per atom and volumes by 2% on average. Its competing phases and elements may have used any of our builds. Put on one zero, their energies agreed within 0.13 meV per atom in nine of ten, but about one magnetic run in fifty ended in another state."}, "notes": ["A learned potential took the relaxation's first steps, and DFT finished it. No distortion of lower symmetry was looked for, except any that an order of spins or orbitals brings, so the crystal may be unstable against one.", "The hull is built from a list of measured and predicted phases of these elements, in the same method. Most of those were relaxed by a learned potential and then loosely by DFT, which in a few left the potential's cell as it was.", "In our tests the cohesive energies of 22 transition metals missed by 0.4 eV per atom on average, and a compound carries its elements' errors in proportion.", "The states at the Fermi level are averaged over about 0.1 eV.", "A label such as Rh1 counts that element's sites, in the structure's order.", "The formation energy is relative to ferromagnetic fcc Ni, fcc Rh and α-Ga.", "r²SCAN can give a metal moments that are too large, or that the real one lacks, and can choose the wrong order."], "caution": "Some of these results are doubtful; see the notes after them.", "structure": {"cell": {"a": 4.21, "c": 20.706}, "sites": [["Ni", "3a", 0, 0, 0], ["Rh", "6c", 0, 0, 0.1262], ["Rh", "6c", 0, 0, 0.3775], ["Ga", "3b", 0, 0, 0.5], ["Ga", "6c", 0, 0, 0.2549]], "relaxed_in": "r²SCAN", "before_relaxation": {"source": "a guess, made by putting other elements into another crystal's structure, and relaxing or resizing it with learned potentials", "space_group": "R-3m", "cell": {"a": 4.216, "c": 20.703}, "sites": [["Ni", "3a", 0, 0, 0], ["Rh", "6c", 0, 0, 0.1262], ["Rh", "6c", 0, 0, 0.3769], ["Ga", "3b", 0, 0, 0.5], ["Ga", "6c", 0, 0, 0.2546]]}}, "values": {"formation_energy_eV_per_atom": -0.594, "energy_above_hull_meV_per_atom": 0, "cohesive_energy_eV_per_atom": 4.96, "band_gap_eV": 0.0, "states_at_fermi_level_per_eV_per_atom": 0.5, "unenhanced_sommerfeld_coefficient_mJ_per_K2_per_mol_of_atoms": 1.18, "density_g_per_cm3": 10.65, "volume_Å3_per_atom": 13.24, "magnetic_order": "ferromagnetic", "kind_of_order_is_decided_in_this_method": true, "net_moment_μB_per_formula_unit": 1.53, "dimensions_of_bonding": 3, "is_polar": false, "nearest_neighbours_Å": {"Rh–Ga": 2.53, "Ni–Rh": 2.6}, "neighbours": {"Ni": "8 Rh (6 at 2.60 and 2 at 2.61 Å) and 6 Ga at 2.92 Å", "Rh1": "7 Ga (3 at 2.57, 3 at 2.62 and 1 at 2.66 Å), 1 Ni at 2.61 Å and 6 Rh (3 at 2.95 and 3 at 2.97 Å)", "Rh2": "5 Ga (3 at 2.53 and 2 at 2.54 Å), 3 Ni at 2.60 Å and 6 Rh (3 at 2.97 and 3 at 3.04 Å)", "Ga1": "8 Rh (2 at 2.54 and 6 at 2.57 Å) [cube]", "Ga2": "8 Rh at 2.53 to 2.66 Å and 3 Ni at 2.92 Å"}, "shortest_distances_of_other_pairs_Å": {"Ga–Ga": 3.04}, "lowest_mixture_of_other_formulas": [{"formula": "NiRh6Ga5", "space_group": "Immm", "share_of_atoms": 0.5, "formation_energy_eV_per_atom": -0.647, "structure_is_from": "Alexandria"}, {"formula": "NiRh3Ga2", "space_group": "P-3m1", "share_of_atoms": 0.5, "formation_energy_eV_per_atom": -0.539, "structure_is_by_analogy": true}], "energy_above_that_mixture_meV_per_atom": -1}, "notes_on_the_results": {"notes": ["Learned potentials relaxed some other structures of this formula and put them higher, and DFT didn't calculate them, so one may still be lower. The nearest is in space group Pmmm, and is estimated to lie about 25 meV per atom higher.", "The relaxed crystal is itself among the listed phases, one built by analogy with a form of ErRh₄Ga₃.", "A non-collinear magnetic order, of which none was calculated, is likely to be lower."]}, "run_times": {"relaxation_and_ground_state": ["The learned potential PET-OMat, first guess at the structure, which DFT may not use (8 atoms): 12 s on 4 vCPUs (AMD EPYC).", "r²SCAN single point, 7 runs (8 atoms): from 8 s (338 k-points, light settings) to 30 s (864 k-points, spin-polarised) on 4 vCPUs (AMD EPYC), summing to 1.7 min.", "r²SCAN single point, 8 runs (spin-polarised): from 14 s (16 atoms, 196 k-points, light settings) to 4.9 min (32 atoms, 400 k-points, light settings) on 16 vCPUs (AMD EPYC), summing to 8.8 min.", "r²SCAN relaxation, 3 runs (spin-polarised): from 13 s (8 atoms, 392 k-points, 6 steps) to 60 s (32 atoms, 100 k-points, 4 steps) on 16 vCPUs (AMD EPYC), summing to 99 s.", "r²SCAN single point (16 atoms, 169 k-points, spin-polarised, light settings): 28 s on 4 vCPUs (AMD EPYC).", "r²SCAN single point with band energies (8 atoms, 864 k-points, bands at 213 k-points, spin-polarised): 17 s on 16 vCPUs (AMD EPYC).", "Together these used 3.0 vCPU-hours."]}}